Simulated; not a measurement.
{"formula": "Hf5FeCo4", "space_group": "P4/mmm", "property": "magnetocrystalline anisotropy and orbital moments", "method": {"name": "r²SCAN with spin–orbit coupling, in the projected form, by second variation, summed by tetrahedra", "program": "dft", "known_error": "On 20 ferromagnetic metals in our tests, given their measured structures and orders, it had the measured easy direction for 16 and the anisotropy constant within a factor of two for 10, but another order can reverse its sign. r²SCAN has no unique form for spins that can tilt. On 60 random magnets with small cells, in the DFT code but with smearing, older PAW data and coarser k-meshes, the spin–orbit part in its multicollinear form, which we trust less, differed from the projected form's by a median of 21%, and had the other sign for 6. In the projected form, second variation came within 10% of self-consistent runs for 56 of the 58 of those that had both."}, "notes": ["The anisotropy is for 0 K, and includes the dipolar energy. We haven't tested the orbital moments against measurements.", "An element's sites are numbered as they come in the structure.", "The remaining notes are on the crystal's structure and ground state.", "r²SCAN puts the magnetic metals Cr, Fe and Co too low in energy beside many of their compounds, so one that has been made can seem unstable, most of all where that element is among its competing phases.", "r²SCAN can give a metal moments that are too large, or that the real one lacks, and can choose the wrong order."], "caution": "Some of these results are doubtful; see the notes after them.", "structure": {"cell": {"a": 3.164, "c": 15.829}, "sites": [["Hf", "1a", 0, 0, 0], ["Hf", "2g", 0, 0, 0.2007], ["Hf", "2g", 0, 0, 0.402], ["Fe", "1d", 0.5, 0.5, 0.5], ["Co", "2h", 0.5, 0.5, 0.0997], ["Co", "2h", 0.5, 0.5, 0.2991]], "relaxed_in": "r²SCAN", "starting_structure": "a calculated one from the Alexandria database"}, "values": {"anisotropy_constant_MJ_per_m3": -0.14, "anisotropy_energy_meV_per_magnetic_atom": -0.028, "easy_plane_at_right_angles_to": "c", "direction_is_clear_of_the_k_point_error": false, "spin_magnetisation_T": 0.3, "orbital_moments_μB": {"spins along c": {"Hf1": -0.015, "Hf2": -0.017, "Hf3": -0.027, "Fe": 0.026, "Co1": 0.065, "Co2": 0.064}, "spins along [110]": {"Hf1": -0.015, "Hf2": -0.014, "Hf3": -0.025, "Fe": 0.026, "Co1": 0.066, "Co2": 0.064}}}, "ground_state": {"method": "r²SCAN", "program": "dft", "energy_above_hull_meV_per_atom": 11, "magnetic_order": "ferromagnetic"}, "notes_on_the_results": {"notes": ["Spin–orbit coupling is added to the collinear state by second variation. In r²SCAN the spin moments within atomic spheres are Hf1 −0.19, Hf2 −0.20, Hf3 −0.27, Fe 1.26, Co1 1.44, Co2 1.38 μB. The magnetic atoms are taken to be those of Fe, Co1 and Co2.", "The spins come out lying in the plane at right angles to c. Along c they cost 0.0279 meV per magnetic atom more, so K = −0.141 MJ/m³, to within about 0.139 from the k-points and how they are summed. K is too near its error, so which direction is easier isn't settled.", "In meV per magnetic atom, the energy along [110] less that along c is made of +0.0050 from spin–orbit coupling in second variation with smearing, −0.0327 from removing the smearing and −0.0003 from the dipolar fields between the atoms (without a sample's shape). Half the change in each element's spin–orbit energy is Hf −0.0280, Fe +0.0016, Co −0.0104. That splits what two elements cause together equally between them, and would add up to the first part if second order were exact. Here the shares add up to −0.0368, which is far from it, so they are at best a rough guide to which element causes the anisotropy.", "Orbital moments are means over a site's atoms, projected on orthogonalised (Löwdin) atomic orbitals, in second variation, and positive where parallel to the atom's spin.", "The anisotropy field 2|K|/M would be 1.18 T, but no field, magnetic hardness or energy product is given as a value, since K's sign isn't settled.", "The elements' parts add up to far more than the first part, as second order isn't enough, so second variation may be far off a self-consistent result.", "The dipolar part is summed over the spin density of the run without spin–orbit coupling. It leaves out each atom's field on itself, taking an atom to be all the points that lie nearest to it.", "In its projected form, r²SCAN sees the spin density only along the direction that is being tested, so a tilt of the spins away from that direction has no exchange field.", "By the DFT code's own check, second variation's spin–orbit part may be off even in sign, through terms of higher order in the coupling or too coarse a k-mesh.", "The finest k-mesh has 7,776 points. The directions' energies are summed on it by tetrahedra, which have no smearing but converge more slowly with the k-mesh. The density, the spin and orbital moments and the elements' shares have a Gaussian smearing of 0.1 eV. The PAW data and the cutoff, of 561 eV, are the defaults of the DFT code."]}, "run_times": {"this_property": ["r²SCAN single point (10 atoms, 288 k-points, spin-polarised): 40 s on 8 vCPUs (Intel Xeon).", "NumPy and SciPy, dipolar sum over the spin density: 5 s on 8 vCPUs (Intel Xeon).", "r²SCAN single point with force-theorem magnetic anisotropy, continued from the converged state, 2 runs (10 atoms, 288 k-points, spin-polarised): 3.4 min (2,304-point k-mesh for the non-self-consistent bands) and 7.5 min (7,776-point k-mesh for the non-self-consistent bands) on 8 vCPUs (Intel Xeon).", "Together these used 93 vCPU-minutes."]}}